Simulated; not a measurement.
{"guest": "Pd", "face": "Rh(110)", "about": "Pd in place of Rh, from the face inwards. That bears on whether it gathers at the face of a growing film of Rh, or is buried in it.", "method": "Plane-wave PAW DFT in VASP 6.6.1, with its usual datasets at 450 eV. rev-vdW-DF2 made the structures, from the proposals of the learned potential PET-MAD. RPBE, BEEF-vdW and r²SCAN+rVV10 are single points on those, with all lengths scaled to each one's own lattice. The face is an ideal one, in a small cell with no other defect, and energies are electronic unless they say otherwise. The slab is Rh48, 9.3 Å thick with its lowest 12 atoms held, in a cell of 0.61 nm² by 22.9 Å. Its k-mesh is 3×3 for structures and 4×4 shifted for energies, which are extrapolated from a Gaussian smearing of 0.2 eV, and have a dipole correction. The slab's runs have no spin, and each state was tested for a magnet from one start in rev-vdW-DF2. Against rev-vdW-DF2's, lengths are +1.2% in RPBE, +1.2% in BEEF-vdW, -0.3% in r²SCAN+rVV10. The guest is counted from solid Pd, and the atom that it replaces from solid Rh.", "search": "One Rh atom was replaced in each of 4 of its planes. At each site, PET-MAD relaxed 32 starts up to 1.5 Å off the site, and DFT the lowest one or two that stayed within 2.4 Å of it and left the other atoms on theirs. Any structure in which whole planes of the film had slid was set aside, even if lower, since these values are for the unfaulted film. The guest may be lower between the atoms, on top of the face, or where a neighbour has filled the site, none of which is sought here, and nor is any barrier.", "known_errors": ["Our check against measurements, mostly quoted ones, had only lone atoms in pure metals, with no halogen and only two on a lattice site. It added the interstitials' zero-point energies. For the deepest H's energy against the enthalpy of solution in the bulk, in 14 cases (H), rev-vdW-DF2 was off by a mean 0.11 eV (24% of their mean size), and by 21% in the changes between them, which met our mark. The first figure is 42% in RPBE, 52% in BEEF-vdW and 23% in r²SCAN+rVV10. For the face's state against the deepest, beside the enthalpy of segregation, in 15 cases (C, S, Si and H), rev-vdW-DF2 was off by a mean 0.29 eV (23% of their mean size), and by 56% in the changes between them, which missed our mark. The first figure is 25% in RPBE, 25% in BEEF-vdW and 30% in r²SCAN+rVV10. Those on a lattice site were off by 0.70 eV (50%) and 0.75 eV (79%), against measurements that we had marked beforehand as weak.", "In random samples, the differences between a case's states and tops moved by a mean 0.01 eV (1% of their mean size) and at most 0.10 eV, in 174 cases, with two more k-points each way in rev-vdW-DF2. Lone atoms' formation energies then moved by a mean 0.01 eV (1% of their mean size) and at most 0.14 eV, in 171 cases. The Bader charges' grid wasn't tested.", "Our DFT code, a second code with its own datasets, differed on the energies between states and tops by a mean 0.02 eV (1% of their mean size) and at most 0.14 eV, in 122 cases, and in r²SCAN+rVV10 by a mean 0.02 eV (1% of their mean size) and at most 0.15 eV, in 122 cases. It didn't repeat the formation energies.", "On lattice sites, a larger slab moved those differences in rev-vdW-DF2 by a mean 0.11 eV (13% of their mean size) and at most 0.53 eV, in 18 cases, and the formation energies by a mean 0.09 eV (5% of their mean size) and at most 0.59 eV, in 20 cases.", "Between the atoms, a larger slab moved those differences in rev-vdW-DF2 by a mean 0.08 eV (4% of their mean size) and at most 0.37 eV, in 9 cases, and the formation energies by a mean 0.05 eV (4% of their mean size) and at most 0.20 eV, in 9 cases.", "With three times the starts, on the same potential, 1 of 119 states and 1 of 15 tops were new or over 0.05 eV lower."], "sites": [{"site_under_the_outermost_atoms_Å": 0.0, "the_guest_lies": "in the site", "formation_energy_eV": {"rev-vdW-DF2": -0.33, "RPBE": -0.32, "BEEF-vdW": -0.31, "r²SCAN+rVV10": -0.33, "range": "0.02 eV, 6% of their mean size", "signs": "agree"}, "energy_over_that_at_5.2_Å_eV": {"rev-vdW-DF2": -0.61, "RPBE": -0.61, "BEEF-vdW": -0.62, "r²SCAN+rVV10": -0.63, "range": "0.02 eV, 3% of their mean size", "signs": "agree"}, "in_rev-vdW-DF2": {"move_off_the_site_Å": 0.11, "height_over_the_clean_face's_outermost_atoms_Å": 0.11, "nearest_neighbours_Å": {"Rh": [2.69, 2.69, 2.69, 2.7, 2.7, 2.73, 2.73]}, "bader_charge_e": -0.11, "largest_move_of_a_film_atom_Å": 0.03, "it_and_its_neighbours_Å": "Pd 0.00 0.00 0.11; Rh 0.00 0.00 -2.58; Rh 1.35 1.91 -1.22; Rh -1.36 -1.91 -1.22; Rh 2.25 -0.63 -1.22; Rh -2.25 0.63 -1.22; Rh -0.91 2.57 -0.01; Rh 0.91 -2.57 -0.01"}}, {"site_under_the_outermost_atoms_Å": 1.2, "the_guest_lies": "in the site", "formation_energy_eV": {"rev-vdW-DF2": 0.2, "RPBE": 0.2, "BEEF-vdW": 0.21, "r²SCAN+rVV10": 0.21, "range": "0.01 eV, 5% of their mean size", "signs": "agree"}, "energy_over_that_at_5.2_Å_eV": {"rev-vdW-DF2": -0.09, "RPBE": -0.09, "BEEF-vdW": -0.09, "r²SCAN+rVV10": -0.09, "range": "0.00 eV, of values near zero", "signs": "agree"}, "in_rev-vdW-DF2": {"move_off_the_site_Å": 0.03, "height_over_the_clean_face's_outermost_atoms_Å": -1.17, "nearest_neighbours_Å": {"Rh": [2.65, 2.65, 2.66, 2.66, 2.71, 2.71, 2.74, 2.74, 2.74, 2.74, 2.79]}, "bader_charge_e": -0.09, "largest_move_of_a_film_atom_Å": 0.05, "it_and_its_neighbours_Å": "Pd 0.00 0.00 -1.17; Rh -1.37 -1.94 0.01; Rh 1.37 1.94 0.01; Rh 2.29 -0.64 0.01; Rh -2.29 0.64 0.01; Rh 0.90 -2.55 -1.18; Rh -0.90 2.55 -1.18; Rh 1.35 1.91 -2.59; Rh -1.35 -1.91 -2.59; Rh 2.25 -0.64 -2.59; Rh -2.25 0.64 -2.59; Rh 0.00 0.00 -3.96"}}, {"site_under_the_outermost_atoms_Å": 4.0, "the_guest_lies": "in the site", "formation_energy_eV": {"rev-vdW-DF2": 0.28, "RPBE": 0.28, "BEEF-vdW": 0.3, "r²SCAN+rVV10": 0.29, "range": "0.02 eV, 7% of their mean size", "signs": "agree"}, "energy_over_that_at_5.2_Å_eV": {"rev-vdW-DF2": -0.01, "RPBE": -0.01, "BEEF-vdW": -0.01, "r²SCAN+rVV10": 0.0, "range": "0.01 eV, of values near zero", "signs": "too near zero to tell"}, "in_rev-vdW-DF2": {"move_off_the_site_Å": 0.02, "height_over_the_clean_face's_outermost_atoms_Å": -3.93, "nearest_neighbours_Å": {"Rh": [2.68, 2.68, 2.68, 2.68, 2.71, 2.71, 2.71, 2.71, 2.71, 2.71, 2.72, 2.77]}, "bader_charge_e": -0.08, "largest_move_of_a_film_atom_Å": 0.04, "it_and_its_neighbours_Å": "Pd 0.00 0.00 -3.93; Rh -2.25 0.64 -5.23; Rh 1.35 1.91 -5.24; Rh -1.35 -1.91 -5.24; Rh 2.26 -0.64 -5.23; Rh -0.90 2.55 -3.95; Rh 0.90 -2.55 -3.95; Rh 1.36 1.92 -2.57; Rh -1.36 -1.92 -2.57; Rh -2.26 0.64 -2.57; Rh 2.26 -0.64 -2.57; Rh 0.00 0.00 -6.65; Rh 0.00 0.00 -1.16"}}, {"site_under_the_outermost_atoms_Å": 5.2, "the_guest_lies": "in the site", "formation_energy_eV": {"rev-vdW-DF2": 0.28, "RPBE": 0.29, "BEEF-vdW": 0.3, "r²SCAN+rVV10": 0.29, "range": "0.02 eV, 7% of their mean size", "signs": "agree"}, "in_rev-vdW-DF2": {"move_off_the_site_Å": 0.0, "height_over_the_clean_face's_outermost_atoms_Å": -5.23, "nearest_neighbours_Å": {"Rh": [2.68, 2.68, 2.68, 2.68, 2.68, 2.69, 2.71, 2.71, 2.73, 2.73, 2.73, 2.73]}, "bader_charge_e": -0.08, "largest_move_of_a_film_atom_Å": 0.03, "it_and_its_neighbours_Å": "Pd 0.00 0.00 -5.23; Rh 0.00 0.00 -2.55; Rh 1.35 1.92 -3.93; Rh -1.35 -1.92 -3.93; Rh -2.26 0.64 -3.93; Rh 2.26 -0.64 -3.93; Rh 0.00 0.00 -7.92; Rh -0.90 2.55 -5.22; Rh 0.90 -2.55 -5.22; Rh 1.35 1.92 -6.63; Rh -1.35 -1.92 -6.63; Rh 2.26 -0.64 -6.63; Rh -2.26 0.64 -6.63"}}], "run_times": ["rev-vdW-DF2 single points on a crystal at several volumes in VASP, 2 runs (1 atoms): 361 to 374 s each on 16 vCPUs (AMD EPYC).", "RPBE single points on a crystal at several volumes in VASP, 2 runs (1 atoms): 25 to 28 s each on 16 vCPUs (AMD EPYC, Intel Xeon).", "BEEF-vdW single points on a crystal at several volumes in VASP, 2 runs (1 atoms): 225 to 242 s each on 16 vCPUs (Intel Xeon).", "r²SCAN+rVV10 single points on a crystal at several volumes in VASP, 2 runs (1 atoms): 82 to 84 s each on 16 vCPUs (AMD EPYC).", "a search with the learned potential PET-MAD, 5 runs (48 atoms): 55 to 74 s each on 16 vCPUs (AMD EPYC).", "rev-vdW-DF2 relaxation of a slab in VASP, with the learned potential PET-MAD choosing the steps, 6 runs (48 atoms): 646 to 1,099 s each on 16 vCPUs (AMD EPYC, Intel Xeon).", "rev-vdW-DF2 single point on a slab in VASP, with Bader's charges by critic2, 5 runs (48 atoms): 561 to 900 s each on 16 vCPUs (AMD EPYC, Intel Xeon).", "RPBE, BEEF-vdW and r²SCAN+rVV10 single points on a slab in VASP, 5 runs (48 atoms): 1,843 to 3,513 s each on 16 vCPUs (AMD EPYC, Intel Xeon).", "rev-vdW-DF2 test for spin in VASP, 5 runs (48 atoms): 3,571 to 11,151 s each on 16 vCPUs (AMD EPYC, Intel Xeon)."]}